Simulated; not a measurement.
{"material": "amorphous In₆₃W₂₀Zn₁₇ oxide", "family": "amorphous oxide semiconductors", "design": {"base": "In", "second": "Zn", "second_percent": 17, "third": "W", "third_percent": 20, "fourth": null, "fourth_percent": 0}, "nominal_atomic_percent": {"In": 23.2, "O": 63.17, "W": 7.37, "Zn": 6.26}, "method": "One cell of this glass, which learned potentials quenched from the melt and DFT then relaxed. One cell's values scatter about the glass's. Springs kept the hot anions from pairing. So fast a quench leaves more disorder than a real glass has, and the composition may really crystallise or unmix. VASP then calculated the cells in r²SCAN+rVV10 at one k-point, without spin. A cell counts as relaxed if no force is over 0.15 eV/Å. A learned potential proposes how the ions follow a strain or a field, and directions in which it slides are pinned. That can leave one cell's modulus a fifth too high. The moduli are Voigt's averages, an upper bound. Neighbours are counted within 1.32 times the cation's usual distance to its three nearest anions, and their means are over the cations. The mean bond length averages each kind of bond's median. The formation energy is from the elements' crystals and molecules, whose runs had their own cutoff and k-meshes, with no correction. The electrons' responses are plain r²SCAN's. ε∞ is from our DFT code, by perturbation theory on a 3×3×3 mesh, with the cells as VASP had relaxed them. The ions' part of κ is VASP's, with Born charges from a finite field at one k-point. The spectrum is VASP's, of independent electrons on a 3×3×3 mesh, with the empty bands raised by HSE06's shift. Tauc's line is fitted where α is 30,000 to 200,000 per cm, and no gap is given where it ends well below the cells' lowest transitions. The index is at 633 nm, from our DFT code's ε∞, with that spectrum's dispersion.", "check_against_measurements": {"summary": "Against measurements on dense films and bulk glasses of oxides and oxynitrides, this method's mean error, and its root-mean-square error in a change, were: density 1% low and 5% (45 cases); Young's modulus 18% low and 21% (29 cases); index 1% high and 3% (34 cases); dielectric constant κ 3% low and 37% (76 cases); Tauc gap 13% low and 23% (31 cases, and 1 with no value). Over amorphous materials of all sorts, they were 1% high and 2% for 50 bond lengths, and 1% high and 13% for 53 coordination numbers. No formation energy or thermal conductivity was compared. Those cases had ε∞ from VASP's finite field at one k-point, so the index and κ with our DFT code's ε∞ haven't been compared with measurements.", "properties": {"density": {"bar": "met", "least_change_taken_as_resolved": "12%"}, "Young's modulus": {"bar": "missed, with an error in a change of 21% (23% among films), against a bar of 11% and 64% for predicting no change", "least_change_taken_as_resolved": "26%"}, "refractive index": {"bar": "missed, with an error in a change of 4.1% among films, against a bar of 3.5% and 19% for predicting no change", "least_change_taken_as_resolved": "7%"}, "dielectric constant κ": {"bar": "missed, with an error in a change of 37% (45% among films), against a bar of 15% and 90% for predicting no change", "least_change_taken_as_resolved": "57%"}, "mean bond length": {"bar": "missed, with an error in a change of 2.7% among films, against a bar of 2% and 22% for predicting no change", "least_change_taken_as_resolved": "4%"}, "mean coordination number": {"bar": "missed, with an error in a change of 13% (15% among films), against a bar of 10% and 69% for predicting no change", "least_change_taken_as_resolved": "17%"}}}, "atoms_in_the_cell": {"In": 22, "O": 63, "W": 8, "Zn": 6}, "density_g_per_cm3": 6.947, "youngs_modulus_gpa": 101.334, "mean_coordination": 5.361, "mean_bond_length_angstrom": 2.079, "formation_energy_ev_per_atom": -1.902, "static_dielectric_constant": 16.672, "refractive_index": 2.141, "tauc_gap_ev": 3.114, "bulk_modulus_gpa": 92.553, "shear_modulus_gpa": 38.456, "electronic_dielectric_constant": 4.358, "hse06_gap_between_levels_at_gamma_ev": 2.9, "failures": [], "structure_from_the_learned_potential": {"cubic_cell_side_angstrom": 10.918, "positions_angstrom": {"In": [[3.531, 9.58, 3.876], [2.005, 4.287, 7.366], [1.943, 2.641, 10.446], [3.9, 6.687, 1.245], [5.872, 9.182, 1.632], [10.543, 8.338, 10.597], [1.2, 4.865, 2.238], [8.0, 4.072, 3.258], [5.045, 9.384, 6.995], [7.304, 2.031, 0.5], [8.802, 9.775, 2.162], [10.842, 1.295, 7.446], [5.87, 0.996, 4.482], [9.153, 6.864, 3.267], [7.389, 9.947, 9.907], [6.09, 7.283, 4.271], [7.218, 5.884, 0.111], [2.804, 1.37, 6.044], [10.876, 1.715, 2.614], [10.156, 0.817, 10.483], [2.465, 6.98, 5.519], [0.381, 9.72, 4.747]], "O": [[8.085, 9.725, 7.89], [7.99, 3.877, 10.335], [5.474, 2.141, 10.234], [9.208, 6.725, 9.854], [7.664, 5.853, 4.338], [5.826, 5.256, 9.46], [9.508, 2.884, 4.088], [6.829, 8.645, 5.778], [9.287, 7.649, 7.048], [0.117, 5.339, 7.974], [3.262, 9.058, 8.314], [0.256, 2.14, 9.276], [4.478, 2.54, 3.721], [4.621, 7.83, 2.787], [1.143, 2.625, 6.312], [1.787, 8.272, 3.876], [1.824, 6.58, 1.06], [3.772, 6.874, 10.068], [4.204, 8.159, 5.436], [8.267, 5.063, 7.742], [1.285, 9.347, 0.741], [6.764, 8.077, 10.911], [9.165, 2.416, 7.171], [7.733, 0.144, 5.324], [1.015, 1.098, 0.816], [1.675, 10.91, 7.387], [7.077, 10.842, 1.135], [6.474, 3.047, 2.18], [6.165, 2.591, 7.596], [3.295, 5.027, 2.7], [1.64, 5.181, 5.55], [3.673, 2.96, 1.064], [9.405, 8.632, 4.706], [3.856, 3.421, 6.14], [1.033, 7.606, 9.222], [10.748, 5.595, 3.593], [5.633, 10.673, 8.687], [5.475, 5.275, 1.369], [3.071, 0.198, 2.322], [5.726, 7.798, 8.201], [9.258, 9.889, 0.079], [8.605, 5.32, 1.642], [6.802, 2.899, 5.042], [5.797, 5.316, 6.89], [2.114, 10.861, 4.738], [4.71, 0.408, 6.161], [9.356, 2.138, 1.186], [3.996, 9.317, 0.569], [0.182, 9.999, 9.158], [1.125, 8.372, 6.52], [10.087, 10.558, 6.287], [0.612, 4.272, 0.322], [10.289, 10.757, 3.18], [3.485, 1.96, 8.13], [5.432, 10.259, 3.456], [10.102, 8.006, 1.777], [8.12, 1.106, 9.676], [3.09, 0.732, 10.277], [5.182, 5.105, 4.309], [1.282, 3.07, 3.283], [7.465, 8.278, 2.821], [3.38, 6.122, 7.427], [2.558, 4.321, 9.336]], "W": [[1.51, 9.203, 8.092], [5.459, 4.061, 5.735], [5.131, 1.541, 8.625], [4.743, 6.395, 8.64], [9.496, 6.224, 8.098], [4.573, 3.737, 2.329], [8.455, 9.492, 6.157], [2.662, 10.552, 0.713]], "Zn": [[9.654, 4.021, 0.384], [8.605, 1.918, 5.491], [0.306, 3.944, 4.784], [1.615, 5.858, 10.066], [1.056, 7.959, 2.181], [8.064, 3.037, 8.566]]}}, "structure_relaxed_by_dft": {"cubic_cell_side_angstrom": 10.886, "positions_angstrom": {"In": [[3.519, 9.552, 3.856], [2.011, 4.258, 7.356], [1.943, 2.647, 10.424], [3.884, 6.666, 1.224], [5.843, 9.147, 1.624], [10.499, 8.328, 10.575], [1.204, 4.848, 2.23], [7.981, 4.04, 3.277], [5.042, 9.371, 6.957], [7.253, 2.03, 0.514], [8.757, 9.756, 2.167], [10.823, 1.27, 7.447], [5.881, 0.993, 4.434], [9.117, 6.836, 3.241], [7.342, 9.913, 9.871], [6.061, 7.228, 4.248], [7.187, 5.859, 0.117], [2.806, 1.387, 5.967], [10.862, 1.699, 2.608], [10.104, 0.822, 10.453], [2.466, 6.939, 5.487], [0.381, 9.677, 4.732]], "O": [[8.024, 9.725, 7.855], [7.957, 3.863, 10.313], [5.429, 2.201, 10.21], [9.164, 6.691, 9.846], [7.656, 5.826, 4.356], [5.819, 5.246, 9.424], [9.511, 2.85, 4.069], [6.812, 8.588, 5.749], [9.285, 7.658, 7.061], [0.15, 5.318, 8.001], [3.26, 9.018, 8.286], [0.249, 2.162, 9.26], [4.44, 2.507, 3.75], [4.592, 7.796, 2.773], [1.129, 2.607, 6.29], [1.794, 8.241, 3.86], [1.804, 6.553, 1.034], [3.753, 6.857, 10.032], [4.201, 8.128, 5.407], [8.266, 5.039, 7.698], [1.293, 9.31, 0.738], [6.727, 8.046, 10.875], [9.123, 2.348, 7.169], [7.727, 0.115, 5.248], [1.021, 1.069, 0.799], [1.693, 0.003, 7.341], [7.03, 10.823, 1.144], [6.439, 3.015, 2.218], [6.1, 2.632, 7.555], [3.272, 5.056, 2.741], [1.621, 5.154, 5.547], [3.631, 2.988, 1.11], [9.387, 8.572, 4.688], [3.848, 3.442, 6.138], [0.997, 7.611, 9.183], [10.712, 5.573, 3.57], [5.592, 10.674, 8.663], [5.461, 5.25, 1.388], [3.095, 0.205, 2.296], [5.731, 7.81, 8.188], [9.204, 9.864, 0.078], [8.564, 5.29, 1.65], [6.825, 2.882, 5.036], [5.779, 5.359, 6.859], [2.092, 10.848, 4.682], [4.702, 0.415, 6.121], [9.315, 2.114, 1.197], [3.992, 9.293, 0.532], [0.181, 10.018, 9.126], [1.143, 8.354, 6.48], [10.065, 10.502, 6.285], [0.61, 4.24, 0.324], [10.259, 10.715, 3.172], [3.432, 1.975, 8.088], [5.423, 10.211, 3.443], [10.064, 7.994, 1.767], [8.063, 1.106, 9.649], [3.115, 0.76, 10.226], [5.217, 5.023, 4.271], [1.313, 3.047, 3.262], [7.429, 8.233, 2.802], [3.357, 6.118, 7.411], [2.588, 4.316, 9.322]], "W": [[1.51, 9.19, 8.06], [5.482, 4.031, 5.765], [5.076, 1.566, 8.612], [4.74, 6.394, 8.6], [9.487, 6.204, 8.092], [4.549, 3.75, 2.385], [8.432, 9.437, 6.131], [2.659, 10.534, 0.689]], "Zn": [[9.623, 4.01, 0.393], [8.61, 1.875, 5.468], [0.31, 3.912, 4.774], [1.622, 5.863, 10.009], [1.049, 7.921, 2.178], [8.046, 3.024, 8.548]]}}, "run_times": ["r²SCAN response to a field in our DFT code, 4 runs (99 to 104 atoms): 30 to 36 s each on one H100."]}